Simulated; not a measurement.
{"formula": "Mg2Pb", "space_group": "Fm-3m", "property": "relaxed structure and ground state", "method": {"name": "OFR2", "program": "VASP 6.6.1", "in_general": "The crystal is relaxed with density functional theory in VASP, a plane-wave PAW code, using OFR2, a meta-GGA functional that takes the density's Laplacian in place of the orbitals' kinetic energy, with spin. DFT starts from a learned potential's guess (PET-MAD or PET-OMat) where that lies near the starting structure, and from the starting structure too where the guess goes far. A few collinear magnetic orders are tried wherever a moment survives, and the relaxation keeps the starting symmetry unless such an order lowers it. All this is at 0 K, for perfectly ordered crystals, without zero-point energy, spin–orbit coupling, a Hubbard U or long-range dispersion forces. VASP gives the energies, forces and stresses, and our own optimiser moves the atoms and the cell, with the stress corrected for the finite cutoff. In our tests 14 of 17 magnets with up to four atoms gave a result, for 4 to 38 core-hours each, and most larger ones hadn't after three hours on 16 CPUs. Its stress missed its energy's slope by enough to move the volumes of elemental H, Mn and Fe by 4 to 5%, and its forces on Zr were noisy by up to 0.08 eV/Å. Two elements that it doesn't take here converged in it to energies that seem too low by over 0.1 eV per atom, and a compound could do the same.", "caveats": ["Spin–orbit coupling, which is left out, may narrow or close this gap. In our tests on 186 insulators with lead, pooled over methods from PBE and r²SCAN to hybrids and G₀W₀, it took 0.3 eV off the gap in the median, and up to 1.4.", "In our tests this functional took one or more elements, which it isn't run on, to energies that seem too low by over 0.1 eV per atom. A compound could do the same."]}, "values": {"volume_Å3_per_atom": 25.91, "density_g_per_cm3": 5.46, "formation_energy_eV_per_atom": -0.12, "band_gap_eV": 0.13, "least_direct_gap_eV": 0.52, "magnetic_order": "none"}, "structure": {"cell": {"a": 6.775}, "sites": [["Mg", "8c", 0.25, 0.25, 0.25], ["Pb", "4a", 0, 0, 0]], "relaxed_in": "OFR2", "starting_structure": "a measured one from the Crystallography Open Database", "before_relaxation": {"space_group": "Fm-3m", "cell": {"a": 6.815}, "sites": [["Mg", "8c", 0.25, 0.25, 0.25], ["Pb", "4a", 0, 0, 0]]}}, "measured": ["Measured at an unlisted temperature: a = 6.815 Å (Fässler and Kronseder, Zeitschrift für Kristallographie - New Crystal Structures 214, 438, 1999; COD 8101623). The relaxed volume is 1.8% smaller."], "notes_on_the_results": {"notes": ["Relaxed Mg₂Pb: space group Fm-3m, 3 atoms in the primitive cell, 25.91 Å³ per atom, 5.46 g/cm³", "Neighbours: Mg has 4 Pb at 2.93 Å and 6 Mg at 3.39 Å. Pb has 8 Mg at 2.93 Å [cube].", "Formation energy: −0.120 eV per atom, from hcp Mg (space group P6_3/mmc) and fcc Pb (space group Fm-3m).", "Magnetism: no moments survive from a start with parallel spins.", "Band gap (OFR2): 0.13 eV, indirect, from Γ to X. The least direct gap is 0.52 eV, at Γ. Spin–orbit coupling, which is left out, may narrow or close this gap. In our tests on 186 insulators with lead, pooled over methods from PBE and r²SCAN to hybrids and G₀W₀, it took 0.3 eV off the gap in the median, and up to 1.4."]}, "run_times": {"this_calculation": ["VASP, OFR2 single point, 2 runs (3 atoms): 95 s (4×4×4 k-mesh, spin-polarised, light settings) and 19 min (7×7×7 k-mesh) on 4 vCPUs (AMD EPYC).", "The learned potential PET-OMat, finite-difference Hessian to precondition DFT's relaxation (3 atoms): 8 s on 4 vCPUs (AMD EPYC).", "VASP, OFR2 relaxation (3 atoms, 6×6×6 k-mesh, 3 steps): 10 min on 4 vCPUs (AMD EPYC).", "VASP, OFR2 single point with band energies (3 atoms, 7×7×7 k-mesh, bands at 141 k-points): 5.9 min on 4 vCPUs (AMD EPYC).", "Together these used 2.4 vCPU-hours."]}}